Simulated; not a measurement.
{"formula": "SbICl4", "space_group": "P1", "property": "orbital make-up of the electronic states", "method": {"name": "r²SCAN+rVV10, with Löwdin's projections of the states", "program": "our DFT code", "known_error": "In our tests on 61 crystals, our DFT code and VASP agreed within 0.05 eV on a centre and 1 point on a share nine times in ten, but another choice of orbitals often changes a share by 10 to 60% of itself, and typically moves a centre by 0.1 eV, or by 0.3 for an early metal's d and 0.7 for a metal's p."}, "notes": ["Our DFT code projects the states on free atoms' orbitals, made orthogonal by Löwdin's method, and our own script averages over energy, so counts and shares are approximate.", "A shell's centre is the mean energy of the middle 80% of its filled states, over all its element's atoms, and its marks are the means around their 10% and 90% points. Its count includes its share of the bonds, so a formally empty shell has one too.", "Energies are from the valence-band top, and states are counted down to −17 eV. A shell may have gaps between its marks, so its centre is a mean and needn't be a level. Weight in a distant band can pull a mark far out, and the centre too.", "The shares of the highest filled and the lowest empty state are means over any states that are degenerate with them. Those within 0.3 eV can differ, since a flatter band nearby can outweigh that state.", "The rest of the states lies in shells that aren't named, such as most elements' outer s, or in no orbital, as between the atoms.", "These states are calculated without spin–orbit coupling, which would split I 5p and Sb 5p."], "caution": "The crystal's structure or ground state is in some doubt; see the notes after the results.", "values": {"filled_shells": {"Sb 5s": {"electrons_per_atom": 1.8, "centre_eV": -7.63, "lower_mark_eV": -14.3, "upper_mark_eV": -1.1}, "Sb 5p": {"electrons_per_atom": 2.1, "centre_eV": null, "lower_mark_eV": null, "upper_mark_eV": -1.4}, "I 5p": {"electrons_per_atom": 4.7, "centre_eV": -1.45, "lower_mark_eV": -5.0, "upper_mark_eV": -0.2}, "Cl 3p": {"electrons_per_atom": 5.4, "centre_eV": -2.54, "lower_mark_eV": -4.8, "upper_mark_eV": -1.2}}, "shares_within_0.3_eV_of_the_valence_band_top_percent": {"I 5p": 71, "Cl 3p": 27, "Sb 5s": 1, "the rest": 1}, "shares_within_0.3_eV_of_the_conduction_band_bottom_percent": {"I 5p": 61, "Cl 3p": 29, "the rest": 9}, "shares_of_the_highest_filled_state_percent": {"I 5p": 70, "Cl 3p": 27, "Sb 5s": 1, "the rest": 2}, "shares_of_the_lowest_empty_state_percent": {"I 5p": 61, "Cl 3p": 28, "Sb 5p": 1, "the rest": 10}}, "structure": {"cell": {"a": 5.05, "b": 6.043, "c": 7.637, "alpha": 90.65, "beta": 106.31, "gamma": 112.6}, "sites": [["Sb", "1a", 0, 0, 0], ["I", "1a", 0.0776, 0.6175, 0.5438], ["Cl", "1a", 0.2932, 0.179, 0.3058], ["Cl", "1a", 0.5743, 0.7299, 0.0747], ["Cl", "1a", 0.6018, 0.753, 0.5714], ["Cl", "1a", 0.7838, 0.2883, 0.9305]], "relaxed_in": "r²SCAN+rVV10", "starting_structure": "a calculated one from the Alexandria database"}, "ground_state": {"method": "r²SCAN+rVV10", "program": "our DFT code", "energy_above_hull_meV_per_atom": 95, "magnetic_order": "none"}, "notes_on_the_results": {"notes": ["Part of Sb 5p lies far down, among the s bands, which pull its lower mark down to −14.9 eV, and can pull its centre too, which comes out at −4.73 eV, so neither is given as a value.", "The remaining notes are on the crystal's structure and ground state.", "The crystal's relaxation moved far from the starting structure.", "In our tests on crystals of molecules, so narrow a gap in r²SCAN+rVV10 was typically 25 to 40% narrower than HSE06's, which may itself be too narrow."]}, "run_times": {"this_property": ["Our DFT code, r²SCAN+rVV10 single point with density of states (6 atoms, 120 k-points, 1,040-point k-mesh for the density of states): 52 s on 16 vCPUs (Intel Xeon)."]}}